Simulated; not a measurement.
{"series": "Responses to fields and strains: HfO2 with 2 X on cation sites and 2 Ta on cation sites, in a cell of 32 formula units, as a (001) film at +2% strain", "what_changes": "the element X", "about": "These values are gathered from the members' own records, and the series may have further members that aren't given here. A pair of members is compared in the methods that have both. The methods disagree on it if two put it in opposite orders, each by more than any stated margin, and it's otherwise too close to tell if one is within that margin. Signs are counted likewise. A percentage is null where the mean size is within the margin. Agreement between methods doesn't show that they're right.", "quantities": [{"quantity": "the polar phase's static permittivity normal to the film", "methods_and_checks": ["DFT, for one domain at 0 K, from structures that the learned potential PET-MAD proposed. Each functional has its own relaxations. Against measurements, the static permittivity of stress-free cells in r²SCAN+rVV10 had errors of −31 to +145% (8 values) in HfO2 and its alloys and −11 to +27% (6 values) in ZrO2 and its alloys."], "members": [{"member": "Y", "r²SCAN+rVV10": 24.3, "r²SCAN": 25.9, "PBEsol": 25.3, "LDA": 23.1}, {"member": "La", "r²SCAN+rVV10": 26.0, "r²SCAN": 28.8, "PBEsol": 27.2, "LDA": 24.6}, {"member": "Al", "note": "No value in r²SCAN+rVV10. It distorted past our own limits for counting it as that phase, or changed its variant."}], "agreement": {"margin": 0.2, "all methods": {"on_each_member's_sign": {"agree": 2, "disagree": 0}, "on_each_pair's_order": {"agree": 1, "disagree": 0}}, "r²SCAN against r²SCAN+rVV10": {"on_each_member's_sign": {"agree": 2, "disagree": 0}, "on_each_pair's_order": {"agree": 1, "disagree": 0}, "mean_difference": 2.2, "mean_absolute_difference_as_percent_of_the_mean_size": 8.7, "mean_absolute_difference_in_changes_between_members_as_percent_of_their_mean_size": 70.6}, "PBEsol against r²SCAN+rVV10": {"on_each_member's_sign": {"agree": 2, "disagree": 0}, "on_each_pair's_order": {"agree": 1, "disagree": 0}, "mean_difference": 1.1, "mean_absolute_difference_as_percent_of_the_mean_size": 4.4, "mean_absolute_difference_in_changes_between_members_as_percent_of_their_mean_size": 11.8}, "LDA against r²SCAN+rVV10": {"on_each_member's_sign": {"agree": 2, "disagree": 0}, "on_each_pair's_order": {"agree": 1, "disagree": 0}, "mean_difference": -1.3, "mean_absolute_difference_as_percent_of_the_mean_size": 5.2, "mean_absolute_difference_in_changes_between_members_as_percent_of_their_mean_size": 11.8}}}, {"quantity": "the polar phase's e33, in C/m²", "methods_and_checks": ["DFT, for one domain at 0 K, from structures that the learned potential PET-MAD proposed. Each functional has its own relaxations. Signs are for an axis along the polarisation, as counted from the fluorite structure. This quantity wasn't checked against measurements in HfO2 or ZrO2."], "members": [{"member": "Y", "r²SCAN+rVV10": -2.13, "r²SCAN": -2.22, "PBEsol": -2.05, "LDA": -2.08}, {"member": "La", "r²SCAN+rVV10": -2.34, "r²SCAN": -2.69, "PBEsol": -2.24, "LDA": -2.2}, {"member": "Al", "note": "No value in r²SCAN+rVV10. It distorted past our own limits for counting it as that phase, or changed its variant."}], "agreement": {"margin": 0.015, "all methods": {"on_each_member's_sign": {"agree": 2, "disagree": 0}, "on_each_pair's_order": {"agree": 1, "disagree": 0}}, "r²SCAN against r²SCAN+rVV10": {"on_each_member's_sign": {"agree": 2, "disagree": 0}, "on_each_pair's_order": {"agree": 1, "disagree": 0}, "mean_difference": -0.22, "mean_absolute_difference_as_percent_of_the_mean_size": 9.8, "mean_absolute_difference_in_changes_between_members_as_percent_of_their_mean_size": 123.8}, "PBEsol against r²SCAN+rVV10": {"on_each_member's_sign": {"agree": 2, "disagree": 0}, "on_each_pair's_order": {"agree": 1, "disagree": 0}, "mean_difference": 0.09, "mean_absolute_difference_as_percent_of_the_mean_size": 4.0, "mean_absolute_difference_in_changes_between_members_as_percent_of_their_mean_size": 9.5}, "LDA against r²SCAN+rVV10": {"on_each_member's_sign": {"agree": 2, "disagree": 0}, "on_each_pair's_order": {"agree": 1, "disagree": 0}, "mean_difference": 0.095, "mean_absolute_difference_as_percent_of_the_mean_size": 4.3, "mean_absolute_difference_in_changes_between_members_as_percent_of_their_mean_size": 42.9}}}, {"quantity": "the polar phase's d33 with its plane clamped, in pm/V", "methods_and_checks": ["DFT, for one domain at 0 K, from structures that the learned potential PET-MAD proposed. Each functional has its own relaxations. Signs are for an axis along the polarisation, as counted from the fluorite structure. This quantity wasn't checked against measurements in HfO2 or ZrO2."], "members": [{"member": "Y", "r²SCAN+rVV10": -5.97, "r²SCAN": -6.33, "PBEsol": -6.0, "LDA": -5.87}, {"member": "La", "note": "Its own record lists a doubt. The polar phase's softest strain has a modulus of 60 GPa in r²SCAN+rVV10, 37 GPa in r²SCAN, 55 GPa in PBEsol and 71 GPa in LDA, so the constants d that involve it are uncertain.", "r²SCAN+rVV10": -6.97, "r²SCAN": -8.39, "PBEsol": -6.92, "LDA": -6.53}, {"member": "Al", "note": "No value in r²SCAN+rVV10. It distorted past our own limits for counting it as that phase, or changed its variant."}], "agreement": {"margin": 0.05, "all methods": {"on_each_member's_sign": {"agree": 2, "disagree": 0}, "on_each_pair's_order": {"agree": 1, "disagree": 0}}, "r²SCAN against r²SCAN+rVV10": {"on_each_member's_sign": {"agree": 2, "disagree": 0}, "on_each_pair's_order": {"agree": 1, "disagree": 0}, "mean_difference": -0.89, "mean_absolute_difference_as_percent_of_the_mean_size": 13.8, "mean_absolute_difference_in_changes_between_members_as_percent_of_their_mean_size": 106.0}, "PBEsol against r²SCAN+rVV10": {"on_each_member's_sign": {"agree": 2, "disagree": 0}, "on_each_pair's_order": {"agree": 1, "disagree": 0}, "mean_difference": 0.01, "mean_absolute_difference_as_percent_of_the_mean_size": 0.6, "mean_absolute_difference_in_changes_between_members_as_percent_of_their_mean_size": 8.0}, "LDA against r²SCAN+rVV10": {"on_each_member's_sign": {"agree": 2, "disagree": 0}, "on_each_pair's_order": {"agree": 1, "disagree": 0}, "mean_difference": 0.27, "mean_absolute_difference_as_percent_of_the_mean_size": 4.2, "mean_absolute_difference_in_changes_between_members_as_percent_of_their_mean_size": 34.0}}}, {"quantity": "the monoclinic phase's static permittivity normal to the film, with its long axis (when stress-free) in the film's plane and its twofold axis in the film's plane", "methods_and_checks": ["DFT, for one domain at 0 K, from structures that the learned potential PET-MAD proposed. Each functional has its own relaxations. Against measurements, the static permittivity of stress-free cells in r²SCAN+rVV10 had errors of −31 to +145% (8 values) in HfO2 and its alloys and −11 to +27% (6 values) in ZrO2 and its alloys."], "members": [{"member": "Y", "r²SCAN+rVV10": 20.5, "r²SCAN": 21.0, "PBEsol": 21.6, "LDA": 20.6}, {"member": "La", "r²SCAN+rVV10": 22.7, "r²SCAN": 23.3, "PBEsol": 23.3, "LDA": 22.1}, {"member": "Al", "r²SCAN+rVV10": 20.4, "r²SCAN": 20.8, "PBEsol": 21.4, "LDA": 20.4}], "agreement": {"margin": 0.2, "all methods": {"on_each_member's_sign": {"agree": 3, "disagree": 0}, "on_each_pair's_order": {"agree": 2, "disagree": 0, "too_close_to_tell": 1}}, "r²SCAN against r²SCAN+rVV10": {"on_each_member's_sign": {"agree": 3, "disagree": 0}, "on_each_pair's_order": {"agree": 2, "disagree": 0, "too_close_to_tell": 1}, "mean_difference": 0.5, "mean_absolute_difference_as_percent_of_the_mean_size": 2.4, "mean_absolute_difference_in_changes_between_members_as_percent_of_their_mean_size": 8.7}, "PBEsol against r²SCAN+rVV10": {"on_each_member's_sign": {"agree": 3, "disagree": 0}, "on_each_pair's_order": {"agree": 2, "disagree": 0, "too_close_to_tell": 1}, "mean_difference": 0.9, "mean_absolute_difference_as_percent_of_the_mean_size": 4.2, "mean_absolute_difference_in_changes_between_members_as_percent_of_their_mean_size": 21.7}, "LDA against r²SCAN+rVV10": {"on_each_member's_sign": {"agree": 3, "disagree": 0}, "on_each_pair's_order": {"agree": 2, "disagree": 0, "too_close_to_tell": 1}, "mean_difference": -0.167, "mean_absolute_difference_as_percent_of_the_mean_size": 1.1, "mean_absolute_difference_in_changes_between_members_as_percent_of_their_mean_size": 30.4}}}]}